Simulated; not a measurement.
{"formula": "TlVF2", "space_group": "R-3m", "property": "Bader charges", "method": {"name": "r²SCAN+U+rVV10 (U = 1 eV on V), with Bader's analysis of the density", "program": "our DFT code", "known_error": "In our tests on over 100 crystals, our DFT code's and VASP's mean charges of an element differed by 0.01 e in the median, and by about 0.3 e at most, in perchlorates, where our DFT code's match a calculation with all the electrons."}, "notes": ["A Bader charge is not an oxidation state: in a salt it's usually smaller, and in an alloy it also counts how the atoms share the space.", "Our own script averages the atoms' charges, and gives any maximum of the density on a bond between two like atoms of a non-metal or metalloid to those atoms.", "Electrons between the atoms, as in an electride, count as an atom's unless the density has a maximum there.", "The values leave out spin–orbit coupling.", "The remaining notes are on the crystal's structure and ground state.", "r²SCAN+U+rVV10 can choose the wrong magnetic order, or give one to a crystal that really has none."], "caution": "The crystal's structure or ground state is in some doubt; see the notes after the results.", "structure": {"cell": {"a": 3.263, "c": 24.228}, "sites": [["Tl", "3a", 0, 0, 0], ["V", "3b", 0, 0, 0.5], ["F", "6c", 0, 0, 0.1282]], "relaxed_in": "r²SCAN+U+rVV10 (U = 1 eV on V)", "starting_structure": "a calculated one from the Alexandria database"}, "values": {"mean_charges_e": {"Tl": 0.07, "V": 1.6, "F": -0.84}, "mean_basin_volumes_Å3": {"Tl": 34.4, "V": 11.6, "F": 14.3}}, "ground_state": {"method": "r²SCAN+U+rVV10", "program": "our DFT code", "energy_above_hull_meV_per_atom": 195, "magnetic_order": "antiferromagnetic", "kind_of_order_is_decided_in_this_method": false}, "notes_on_the_results": {"notes": ["The remaining notes are on the crystal's structure and ground state.", "The crystal's strongest bonds, judged by their lengths, formed layers before its relaxation, and now form a three-dimensional network.", "The magnetic order is undecided, since the lowest states are too close to rank with confidence.", "In its magnetic order, a distortion strains the crystal by up to 0.7% and shifts atoms by up to 0.01 Å, which is averaged out in the structure that is given.", "The crystal comes out as a metal with its U, which suits insulators: a U favours moments, and an order of charges or orbitals that would open a gap can be missed."]}, "run_times": {"this_property": ["Our DFT code, r²SCAN+U+rVV10 single point with Bader charges (8 atoms, 1,600 k-points, spin-polarised): 95 s on 16 vCPUs (Intel Xeon)."]}}